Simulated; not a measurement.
{"fragment": "SiCl3", "formula": "SiCl3", "face": "TiSi(210)", "about": "Part of a network of reactions for the thermal atomic layer deposition of TiSi on itself. The slab was cut from the crystal at rev-vdW-DF2's lattice (a = 6.520, b = 3.632, c = 4.994 Å), and is 8.2 Å thick, with its lowest 56% of atoms held and Si outermost. In rev-vdW-DF2 it had the lowest surface energy of 38 endings of 9 low-index faces that aren't polar, each in its smallest cell, at chemical potentials midway between those of the film's equilibria with its two neighbouring solids. In rev-vdW-DF2's tests of this slab with Cl, CO and an adatom, a finer k-mesh than the energies' moved an energy of adsorption by up to 0.005 eV (0.3%), a wider cell (where the site was the same) by 0.006 eV (0.4%), and more held layers by 0.03 eV (1.6%), where the percentages are of those energies' mean size.", "method": "Plane-wave PAW DFT. rev-vdW-DF2 made the structures and vibrations, from starts that learned potentials proposed, and r²SCAN+rVV10, optB88-vdW and RPBE are single points on those structures. optB88-vdW is close kin to rev-vdW-DF2, so their agreement shows little, and RPBE has no dispersion, so it binds large fragments too weakly. A star marks what is adsorbed. Each fragment is alone in its cell on a clean face, where a film that grows is crowded and rough. Energies are electronic, with no zero-point energy unless they say so. The slab is Ti32Si32, with its lowest 36 atoms held, in a cell of 0.97 nm² by 25 Å, with a dipole correction. Its k-mesh is 2×2 shifted for structures and 3×3 shifted for energies, which are extrapolated from a Gaussian smearing of 0.2 eV. Each energy had a search for lower electronic states. rev-vdW-DF2's also tested for a magnet, and the other methods have spin only where it found one. Free molecules and solids were relaxed in rev-vdW-DF2 too, in cells and meshes of their own, and each method has one cutoff for them and the slab. Atoms count as bonded within 1.22 times the sum of their covalent radii plus 0.1 Å, and hollows of different stacking aren't told apart. Wavenumbers are with the slab held still, so by the reduced mass the stretch of a bond to one of its atoms is too low, by up to about half where that atom is much the lighter.", "search": "The learned potential PET-MAD relaxed 112 starts, which were made by docking it at random sites. It then tried 64 changes to the lowest. Another learned potential relaxed 144 more starts. DFT relaxed 2 of the proposed structures.", "known_errors": ["Against 9 binding energies of H, O and small molecules on Ru, Rh and Ir, derived from measurements, the mean absolute error was 0.33 eV (29% of the mean size) in rev-vdW-DF2, 0.49 (43%) in r²SCAN+rVV10, 0.33 (29%) in optB88-vdW and 0.29 (25%) in RPBE. In rev-vdW-DF2, all of them were too strong. RPBE's error is mostly that of NH₃ and two alkanes, which it binds too weakly or not at all. In rev-vdW-DF2, 7 differences between them of over 0.2 eV (0.61 on average) were 25% off, and 100% had the right sign. So rev-vdW-DF2 missed our pass mark (0.2 eV and 25%, with differences under 50% off and 85% right in sign). Trends between faces are barely tested. No measured case had a halogen, a precursor or a large ligand, or was on Mo or a compound.", "A random 75 early fragments were searched again, about three times as hard and from another seed. In rev-vdW-DF2 that found a state over 0.1 eV lower (3% of a mean formation energy) in 6 of them, by at most 0.8 eV. The larger ones among them had had about 50 to 65 starts on PET-MAD, where later ones have 112."], "first_starts_that_became_something_else_on_PET-MAD": {"SiCl2* + Cl*": 10, "SiCl* + 2 Cl*": 1}, "formation_energy_eV": {"reaction": "3 HCl(g) + SiH4(g) → SiCl3* + 3.5 H2(g)", "rev-vdW-DF2": -4.01, "r²SCAN+rVV10": -3.98, "optB88-vdW": -4.09, "RPBE": -2.63, "range": "1.46 eV, 40% of their mean size (0.11 eV without RPBE)", "signs": "agree"}, "in_rev-vdW-DF2": {"bonded": "Cl to 1 Ti (×2); Si to 1 Ti", "bonds_to_the_slab_Å": {"Cl1–Ti(s)": [2.53], "Si2–Ti(s)": [2.49], "Cl3–Ti(s)": [2.6]}, "own_bonds_Å": {"Cl1–Si2": 2.28, "Si2–Cl3": 2.27, "Si2–Cl4": 2.09}, "bader_charge_e": -0.77, "bader_charges_e": {"Cl1": -0.69, "Si2": 1.35, "Cl3": -0.7, "Cl4": -0.73}, "work_function_eV": {"clean": 4.59, "with_it": 5.11}, "d_band_centre_of_the_bonded_atoms_when_clean_eV": 1.03, "largest_move_of_a_slab_atom_Å": 0.2, "wavenumbers_cm-1": "53 61 79 99 152 158 169 174 214 296 337 490", "poses_and_their_eV_above_it_on_the_structures_mesh": [["Cl to 1 Ti (×2); Si to 1 Ti", 0.0], ["Si to 1 Si and 1 Ti; Cl to 1 Ti (×2)", 0.31]], "structure_Å": "Cl1 0.00 0.00 2.19; Si2 2.07 -0.74 1.59; Cl3 1.73 -2.89 2.24; Cl4 3.13 -0.05 3.25; Ti(s) -0.24 0.76 -0.21; Ti(s) 2.61 -0.49 -0.83; Ti(s) 2.00 -3.61 -0.24"}, "run_times": ["a search for a fragment's poses with the learned potential PET-MAD (68 atoms): 247 s on 16 vCPUs (AMD EPYC).", "relaxations with a learned potential, and not DFT (68 atoms): 15 s on one shared H100.", "rev-vdW-DF2 relaxation of a slab, 3 runs (64 to 68 atoms): 38 to 65 s each on 16 vCPUs (AMD EPYC, Intel Xeon).", "rev-vdW-DF2 single point on a slab, with a search for lower electronic states, 3 runs (64 to 68 atoms): 60 to 227 s each on 16 vCPUs (AMD EPYC, Intel Xeon).", "r²SCAN+rVV10 single point on a slab, with a search for lower electronic states, 2 runs (64 to 68 atoms): 120 to 346 s each on 16 vCPUs (Intel Xeon).", "optB88-vdW single point on a slab, with a search for lower electronic states, 2 runs (64 to 68 atoms): 28 to 72 s each on 16 vCPUs (AMD EPYC, Intel Xeon).", "RPBE single point on a slab, with a search for lower electronic states, 2 runs (64 to 68 atoms): 29 to 32 s each on 16 vCPUs (AMD EPYC, Intel Xeon).", "rev-vdW-DF2 force constants of an adsorbate by finite differences in the DFT code (68 atoms): 615 s on 16 vCPUs (Intel Xeon)."]}